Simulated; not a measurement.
{"title": "The resistivity that TiSi2 (C49)'s own point defects add", "method": "Plane-wave PAW DFT, at 570 eV with a Fermi–Dirac smearing of 0.1 eV. In a small cell of 72 sites, r²SCAN relaxed each defect from one or more shaken starts with no symmetry, and the lowest end was searched for lower electronic and magnetic states in each functional but LAK, which is run without spin, and only where r²SCAN finds no moment. A moment that gains under 0.01 eV is dropped. That form, and up to two within 0.2 eV of it, were then relaxed with their symmetry held in a large cell of 216 sites at the crystal's own lattice, which chose between them. The resistivity is that of a lone defect in the infinite metal, to all orders in the large cell's self-consistent potential (on 3×3×3 k-points), and is averaged over its equivalent sites and orientations. One at.% is one defect for each 100 of the crystal's atoms. For each self-interstitial (Si and Ti), one further start was the lowest form of our separate search, in which a learned potential proposed forms and DFT relaxed them. Its end was ranked in the large cell too, and is taken if it's lower by about 0.02 eV or more. PBEsol, RPBE and LAK take the same structure, scaled to their own volume of the crystal. It's the cold, dilute limit, with no phonons, clusters or Kondo effect, and with no spin–orbit coupling unless that is named.", "our tests": "In our r²SCAN tests on about ten symmetric defects in six good metals, a denser mesh or a smearing of 0.04 eV changed the resistivity by at most 2%, and a cell of half the size by at most 4% (or 5% for one very weak scatterer). On 28 impurities' places, about twice as many fresh starts of the same kinds found nothing lower by more than about 0.01 eV, but other kinds of start often did. The functionals' spread is no bound on the error.", "lab check": "This method passed its lab check on elemental metals. The main method differed from the measured residual resistivities of 67 solutes and vacancies, in 12 elemental metals, by 30% on average, where our limit for passing is 35%. The 6 vacancies were off by a factor of 1.6 on average (5 too high), and the 12 solutes in cobalt by a factor of 1.6 on average (11 too low). The worst was a magnetic solute, too low by a factor of 4.9 in r²SCAN, but within a quarter in three other functionals. The main method differed from 6 less certain values, among them Ru's only two, by a factor of 2.3 on average. We found no measurement for Rh, Ir or a compound.", "host": {"formula": "TiSi2", "structure": "C49", "space group": "Cmcm (63)", "a, b and c in r²SCAN, Å": [3.528, 13.514, 3.565]}, "defects": [{"defect": "Ti as an extra atom that has pushed Si off its site", "the added resistivity in the dilute limit, in µΩ·cm per at.%, as a mean over directions": {"r²SCAN": 62.1, "PBEsol": 60.9, "RPBE": 62.0, "LAK": 63.4}, "the methods' range, as % of their mean": 4, "that resistivity along each axis, in r²SCAN": {"a": 40.1, "b": 109.0, "c": 36.9}, "that resistivity from the small cell, in r²SCAN": {"relaxed": 63.0}, "the relaxed defect, in r²SCAN": {"nearest atoms' distances from it, Å (and those of their sites in the perfect crystal)": ["1 Si at 2.43 (0.74)", "1 Si at 2.59 (2.53)", "2 Si at 2.60 (2.55)", "1 Si at 2.62 (2.89)", "2 Ti at 2.63 (2.47)", "1 Si at 2.66 (2.61)", "2 Ti at 2.72 (2.55)"], "largest move of a host atom, Å": 1.92, "swelling of the crystal at a fixed number of sites, Å³, from the stress": 25.8}, "search": {"starts": 5, "of which ended in this form": 1, "next lowest ends, in r²SCAN": [{"eV higher, in the large cell": 0.05, "nearest atoms": {"Si": 5, "Ti": 5}, "shortest distance, Å": 2.26}, {"eV higher, in the small cell": 2.02, "nearest atoms": {"Ti": 1, "Si": 1}, "shortest distance, Å": 1.85}]}, "doubts": ["Some of these results are doubtful; see the notes after them."], "notes_on_the_results": {"doubts": ["A host atom has moved 1.92 Å from its site, so the method is less reliable for it."]}}, {"defect": "Si between the sites", "the added resistivity in the dilute limit, in µΩ·cm per at.%, as a mean over directions": {"r²SCAN": 33.0, "PBEsol": 30.2, "RPBE": 33.0, "LAK": 34.4}, "the methods' range, as % of their mean": 13, "that resistivity along each axis, in r²SCAN": {"a": 20.4, "b": 58.9, "c": 19.7}, "that resistivity from the small cell, in r²SCAN": {"relaxed": 39.9}, "the relaxed defect, in r²SCAN": {"nearest atoms' distances from it, Å (and those of their sites in the perfect crystal)": ["1 Si at 2.21 (1.77)", "2 Si at 2.25 (1.94)", "2 Si at 2.26 (1.96)", "4 Ti at 2.70 (2.76)", "1 Ti at 2.74 (2.81)"], "largest move of a host atom, Å": 0.44, "swelling of the crystal at a fixed number of sites, Å³, from the stress": 20.0}, "search": {"starts": 6, "of which ended in this form": 3, "next lowest ends, in r²SCAN": [{"eV higher, in the large cell": 0.0, "nearest atoms": {"Si": 3, "Ti": 4}, "shortest distance, Å": 2.25}, {"eV higher, in the small cell": 1.95, "nearest atoms": {"Si": 3, "Ti": 2}, "shortest distance, Å": 2.18}]}, "doubts": ["Some of these results are doubtful; see the notes after them."], "notes_on_the_results": {"doubts": ["The small cell's value is 21% higher, so the large one's may not have converged.", "Another form lies within 0.04 eV, and may be the real one."]}}, {"defect": "a vacancy on the Ti site", "the added resistivity in the dilute limit, in µΩ·cm per at.%, as a mean over directions": {"r²SCAN": 85.6, "PBEsol": 80.1, "RPBE": 86.7, "LAK": 86.3}, "the methods' range, as % of their mean": 8, "that resistivity along each axis, in r²SCAN": {"a": 67.3, "b": 147.0, "c": 43.1}, "that resistivity from the small cell, in r²SCAN": {"relaxed": 90.7, "with the host's atoms left on their sites": 106.0}, "the relaxed defect, in r²SCAN": {"nearest atoms' distances from the empty site, Å (and those of their sites in the perfect crystal)": ["4 Si at 2.44 (2.58)", "2 Si at 2.57 (2.66)", "2 Si at 2.59 (2.66)", "2 Si at 2.73 (2.81)"], "largest move of a host atom, Å": 0.16, "swelling of the crystal at a fixed number of sites, Å³, from the stress": -5.0}, "search": {"starts": 1}}, {"defect": "a vacancy on the Si site 4c (number 1)", "the added resistivity in the dilute limit, in µΩ·cm per at.%, as a mean over directions": {"r²SCAN": 41.8, "PBEsol": 38.7, "RPBE": 45.0, "LAK": 42.8}, "the methods' range, as % of their mean": 15, "that resistivity along each axis, in r²SCAN": {"a": 30.9, "b": 69.5, "c": 25.0}, "that resistivity from the small cell, in r²SCAN": {"relaxed": 45.6, "with the host's atoms left on their sites": 60.3}, "the relaxed defect, in r²SCAN": {"nearest atoms' distances from the empty site, Å (and those of their sites in the perfect crystal)": ["2 Si at 2.04 (2.38)"], "largest move of a host atom, Å": 0.35, "swelling of the crystal at a fixed number of sites, Å³, from the stress": -3.3}, "search": {"starts": 1}}, {"defect": "a vacancy on the Si site 4c (number 2)", "the added resistivity in the dilute limit, in µΩ·cm per at.%, as a mean over directions": {"r²SCAN": 42.3, "PBEsol": 39.1, "RPBE": 44.2, "LAK": 43.4}, "the methods' range, as % of their mean": 12, "that resistivity along each axis, in r²SCAN": {"a": 19.2, "b": 89.6, "c": 18.0}, "that resistivity from the small cell, in r²SCAN": {"relaxed": 44.5, "with the host's atoms left on their sites": 51.1}, "the relaxed defect, in r²SCAN": {"nearest atoms' distances from the empty site, Å (and those of their sites in the perfect crystal)": ["4 Si at 2.40 (2.51)", "2 Ti at 2.72 (2.66)", "2 Ti at 2.73 (2.66)", "2 Si at 2.99 (3.13)"], "largest move of a host atom, Å": 0.14, "swelling of the crystal at a fixed number of sites, Å³, from the stress": -4.6}, "search": {"starts": 1}}, {"defect": "Ti on the Si site 4c (number 1)", "the added resistivity in the dilute limit, in µΩ·cm per at.%, as a mean over directions": {"r²SCAN": 38.6, "PBEsol": 39.1, "RPBE": 40.3, "LAK": 38.6}, "the methods' range, as % of their mean": 4, "that resistivity along each axis, in r²SCAN": {"a": 26.5, "b": 67.1, "c": 22.3}, "that resistivity from the small cell, in r²SCAN": {"relaxed": 39.4, "with the host's atoms left on their sites": 32.9}, "the relaxed defect, in r²SCAN": {"nearest atoms' distances from it, Å (and those of their sites in the perfect crystal)": ["2 Si at 2.59 (2.80)", "4 Ti at 2.65 (2.51)", "2 Si at 2.66 (2.67)", "2 Si at 2.69 (2.69)"], "largest move of a host atom, Å": 0.22, "distance from the site's middle, Å": 0.58, "swelling of the crystal at a fixed number of sites, Å³, from the stress": 6.7, "Bader charge, e": 0.95, "host atoms' median Bader charges, e": {"Ti": 1.25}}, "search": {"starts": 1}}, {"defect": "Ti on the Si site 4c (number 2)", "the added resistivity in the dilute limit, in µΩ·cm per at.%, as a mean over directions": {"r²SCAN": 72.6, "PBEsol": 72.5, "RPBE": 73.3, "LAK": 72.6}, "the methods' range, as % of their mean": 1, "that resistivity along each axis, in r²SCAN": {"a": 47.7, "b": 132.0, "c": 38.5}, "that resistivity from the small cell, in r²SCAN": {"relaxed": 72.9, "with the host's atoms left on their sites": 65.7}, "the relaxed defect, in r²SCAN": {"nearest atoms' distances from it, Å (and those of their sites in the perfect crystal)": ["4 Si at 2.56 (2.51)", "2 Ti at 2.71 (2.64)", "2 Ti at 2.75 (2.68)", "2 Si at 2.95 (3.10)", "2 Si at 3.05 (3.17)"], "largest move of a host atom, Å": 0.16, "swelling of the crystal at a fixed number of sites, Å³, from the stress": 6.0, "Bader charge, e": 1.12, "host atoms' median Bader charges, e": {"Ti": 1.25}}, "search": {"starts": 1}}, {"defect": "Si on the Ti site", "the added resistivity in the dilute limit, in µΩ·cm per at.%, as a mean over directions": {"r²SCAN": 42.3, "PBEsol": 40.2, "RPBE": 40.8, "LAK": 41.9}, "the methods' range, as % of their mean": 5, "that resistivity along each axis, in r²SCAN": {"a": 28.6, "b": 75.0, "c": 23.2}, "that resistivity from the small cell, in r²SCAN": {"relaxed": 45.3, "with the host's atoms left on their sites": 45.9}, "the relaxed defect, in r²SCAN": {"nearest atoms' distances from it, Å (and those of their sites in the perfect crystal)": ["1 Si at 2.39 (2.24)", "2 Si at 2.48 (2.42)", "2 Si at 2.52 (2.53)", "1 Si at 2.58 (2.59)", "2 Si at 2.73 (2.85)"], "largest move of a host atom, Å": 0.15, "distance from the site's middle, Å": 0.43, "swelling of the crystal at a fixed number of sites, Å³, from the stress": 5.8, "Bader charge, e": 0.07, "host atoms' median Bader charges, e": {"Ti": 1.25}}, "search": {"starts": 1}}], "off its composition": {"about": "The host's chemical potentials are those of dilute vacancies and antisites (and of any self-interstitials that were calculated) at a low temperature. An excess is held by the commonest of them, as long as that has under 2% of its sites at 400 °C. Near that limit, or near a switch, several defects share it. In our tests the given value was then up to 45% off at that limit, and up to severalfold or more at a switch. No second phase is allowed for, so a real compound may not get that far off its composition.", "energies of formation at the exact composition, eV": {"Ti as an extra atom that has pushed Si off its site": {"r²SCAN": 5.98, "PBEsol": 6.02, "RPBE": 5.55}, "Si between the sites": {"r²SCAN": 4.32, "PBEsol": 4.44, "RPBE": 4.09}, "a vacancy on the Ti site": {"r²SCAN": 0.88, "PBEsol": 1.03, "RPBE": 0.79}, "a vacancy on the Si site 4c (number 1)": {"r²SCAN": 0.88, "PBEsol": 1.03, "RPBE": 0.79}, "a vacancy on the Si site 4c (number 2)": {"r²SCAN": 1.19, "PBEsol": 1.19, "RPBE": 1.05}, "Ti on the Si site 4c (number 1)": {"r²SCAN": 2.33, "PBEsol": 2.25, "RPBE": 2.09}, "Ti on the Si site 4c (number 2)": {"r²SCAN": 3.16, "PBEsol": 2.95, "RPBE": 2.79}, "Si on the Ti site": {"r²SCAN": 2.72, "PBEsol": 2.6, "RPBE": 2.32}}, "the switch for Ti": "As the excess grows another defect takes it over, unless a second phase forms first. In equilibrium at 400 °C, with no vibrations, the fraction of their sites that each has at that switch is about 8e-04 in PBEsol. In r²SCAN and RPBE there's none while they're dilute.", "an excess of Ti, below the switch": {"is held by": {"r²SCAN": "a vacancy on the Si site 4c (number 1)", "PBEsol": "a vacancy on the Si site 4c (number 1)", "RPBE": "a vacancy on the Si site 4c (number 1)"}, "added resistivity in the dilute limit, µΩ·cm for each at.% more Ti": {"r²SCAN": 125.0, "PBEsol": 116.0, "RPBE": 135.0}}, "an excess of Ti, above the switch": {"is held by": {"r²SCAN": "a vacancy on the Si site 4c (number 1)", "PBEsol": "Ti on the Si site 4c (number 1)", "RPBE": "a vacancy on the Si site 4c (number 1)"}, "added resistivity in the dilute limit, µΩ·cm for each at.% more Ti": {"r²SCAN": 125.0, "PBEsol": 39.1, "RPBE": 135.0}}, "an excess of Si": {"is held by": {"r²SCAN": "a vacancy on the Ti site", "PBEsol": "a vacancy on the Ti site", "RPBE": "a vacancy on the Ti site"}, "added resistivity in the dilute limit, µΩ·cm for each at.% more Si": {"r²SCAN": 128.0, "PBEsol": 120.0, "RPBE": 130.0}}}, "series": ["The resistivity of compounds for wiring that are off their composition", "The resistivity of self-interstitials in conductors for wiring", "The resistivity of vacancies in conductors for wiring", "The resistivity of antisites in conductors for wiring"], "structures, in r²SCAN": {"crystal": {"primitive vectors, Å": [[3.5275, 0.0, 0.0], [0.0, 0.0, 3.5654], [1.7638, -6.7569, 0.0]], "atoms, Å": ["Ti 1.7638 -5.3624 2.6741", "Ti 3.5275 -1.3945 0.8914", "Si 1.7638 -0.7882 2.6741", "Si 3.5275 -5.9687 0.8914", "Si 3.5275 -3.374 2.6741", "Si 1.7638 -3.3829 0.8914"], "supercell, in primitive vectors": [[-3, -3, 0], [3, -3, 0], [2, 0, 2]]}, "Ti as an extra atom that has pushed Si off its site": {"place in the crystal, Å": [3.528, -5.23, 0.833], "nearest atoms, from there": ["Ti 0 0 0", "Si 0 -1.741 1.696", "Si 0 1.849 -1.818", "Si 1.836 1.835 0.049", "Si -1.836 1.835 0.049", "Si 0 -2.057 -1.623", "Ti -1.852 -0.129 -1.866", "Ti 1.852 -0.129 -1.866", "Si 0 1.855 1.901", "Ti 1.869 -0.089 1.969", "Ti -1.869 -0.089 1.969", "Ti -1.742 -2.931 0.093", "Ti 1.742 -2.931 0.093", "Si 3.5 -0.747 0.048", "Si -3.5 -0.747 0.048", "Si 0 -0.751 -3.566", "Si 0 -0.659 3.729", "Ti 0 3.797 0.053", "Si 0 -3.962 1.843", "Si -3.544 1.869 -1.75", "Si 3.544 1.869 -1.75", "Si -1.782 1.867 -3.544", "Si 1.782 1.867 -3.544", "Si 3.548 1.884 1.859", "Si -3.548 1.884 1.859", "Si 1.779 1.884 3.652", "Si -1.779 1.884 3.652"]}, "Si between the sites": {"place in the crystal, Å": [1.764, -2.557, 2.674], "nearest atoms, from there": ["Si 0 0 0", "Si 0 2.21 0", "Si 2.055 -0.922 0", "Si -2.055 -0.922 0", "Si 0 -0.927 2.061", "Si 0 -0.927 -2.061", "Ti 1.729 1.125 1.744", "Ti 1.729 1.125 -1.744", "Ti -1.729 1.125 -1.744", "Ti -1.729 1.125 1.744", "Ti 0 -2.741 0", "Si 3.537 1.785 0", "Si -3.537 1.785 0", "Si 0 1.809 3.553", "Si 0 1.809 -3.553", "Si 0 3.532 -1.861", "Si 0 3.532 1.861", "Si 3.576 -0.841 -1.833", "Si 3.576 -0.841 1.833", "Si -3.576 -0.841 -1.833", "Si -3.576 -0.841 1.833", "Si -1.81 -0.827 -3.611", "Si 1.81 -0.827 3.611", "Si 1.81 -0.827 -3.611", "Si -1.81 -0.827 3.611"]}, "a vacancy on the Ti site": {"place in the crystal, Å": [1.764, -5.362, 2.674], "nearest atoms, from there": ["Si 1.652 -0.508 1.722", "Si 1.652 -0.508 -1.722", "Si -1.652 -0.508 -1.722", "Si -1.652 -0.508 1.722", "Si 0 1.88 1.747", "Si 0 1.88 -1.747", "Si 1.736 1.92 0", "Si -1.736 1.92 0", "Si -1.732 -2.105 0", "Si 1.732 -2.105 0", "Ti 0 -2.782 -1.795", "Ti 0 -2.782 1.795", "Ti 3.512 -0.001 0", "Ti -3.512 -0.001 0", "Ti 0 0.006 3.588", "Ti 0 0.006 -3.588", "Si 3.527 1.976 -1.779", "Si 3.527 1.976 1.779", "Si -3.527 1.976 -1.779", "Si -3.527 1.976 1.779", "Si -1.759 1.992 -3.572", "Si 1.759 1.992 3.572", "Si 1.759 1.992 -3.572", "Si -1.759 1.992 3.572"]}, "a vacancy on the Si site 4c (number 1)": {"place in the crystal, Å": [1.764, -0.788, 2.674], "nearest atoms, from there": ["Si 0 1.298 -1.576", "Si 0 1.298 1.576", "Ti 1.794 -0.604 1.822", "Ti 1.794 -0.604 -1.822", "Ti -1.794 -0.604 -1.822", "Ti -1.794 -0.604 1.822", "Ti -1.803 2.201 0", "Ti 1.803 2.201 0", "Si 1.74 -2.529 0", "Si -1.74 -2.529 0", "Si 0 -2.55 1.764", "Si 0 -2.55 -1.764", "Si 3.482 0.007 0", "Si -3.482 0.007 0", "Si 0 0.031 3.547", "Si 0 0.031 -3.547", "Si 0 4.148 0", "Si 3.536 1.575 -1.79", "Si 3.536 1.575 1.79", "Si -3.536 1.575 1.79", "Si -3.536 1.575 -1.79", "Ti -1.748 2.172 3.545", "Ti 1.748 2.172 -3.545", "Ti 1.748 2.172 3.545", "Ti -1.748 2.172 -3.545", "Ti 0 -4.576 0"]}, "a vacancy on the Si site 4c (number 2)": {"place in the crystal, Å": [3.528, -3.374, 2.674], "nearest atoms, from there": ["Si 1.691 -0.017 -1.707", "Si 1.691 -0.017 1.707", "Si -1.691 -0.017 1.707", "Si -1.691 -0.017 -1.707", "Ti 0 2.01 1.837", "Ti 0 2.01 -1.837", "Ti 1.822 -2.03 0", "Ti -1.822 -2.03 0", "Si 1.705 2.457 0", "Si -1.705 2.457 0", "Si 0 -2.475 1.758", "Si 0 -2.475 -1.758", "Si 3.504 -0.006 0", "Si -3.504 -0.006 0", "Si 0 -0.004 3.547", "Si 0 -0.004 -3.547", "Si 0 -4.108 0", "Ti 3.534 1.98 -1.778", "Ti 3.534 1.98 1.778", "Ti -3.534 1.98 -1.778", "Ti -3.534 1.98 1.778", "Ti 1.767 -1.996 3.577", "Ti -1.767 -1.996 3.577", "Ti -1.767 -1.996 -3.577", "Ti 1.767 -1.996 -3.577"]}, "Ti on the Si site 4c (number 1)": {"place in the crystal, Å": [1.764, -0.788, 2.674], "nearest atoms, from there": ["Ti 0 -0.58 0", "Si 0 1.373 -1.701", "Si 0 1.373 1.701", "Ti 1.839 -0.586 1.911", "Ti 1.839 -0.586 -1.911", "Ti -1.839 -0.586 -1.911", "Ti -1.839 -0.586 1.911", "Ti -1.772 2.157 0", "Ti 1.772 2.157 0", "Si 1.805 -2.535 0", "Si -1.805 -2.535 0", "Si 0 -2.548 1.83", "Si 0 -2.548 -1.83", "Si 3.493 0.024 0", "Si -3.493 0.024 0", "Si 0 0.019 3.618", "Si 0 0.019 -3.618", "Si 0 4.131 0", "Si 3.528 1.579 -1.798", "Si 3.528 1.579 1.798", "Si -3.528 1.579 1.798", "Si -3.528 1.579 -1.798", "Ti 0 -4.532 0", "Ti -1.756 2.173 3.571", "Ti 1.756 2.173 -3.571", "Ti 1.756 2.173 3.571", "Ti -1.756 2.173 -3.571"]}, "Ti on the Si site 4c (number 2)": {"place in the crystal, Å": [3.528, -3.374, 2.674], "nearest atoms, from there": ["Ti 0 0.031 0", "Si 1.792 -0.026 -1.82", "Si 1.792 -0.026 1.82", "Si -1.792 -0.026 1.82", "Si -1.792 -0.026 -1.82", "Ti 1.841 -2.006 0", "Ti -1.841 -2.006 0", "Ti 0 1.992 1.871", "Ti 0 1.992 -1.871", "Si 1.711 2.438 0", "Si -1.711 2.438 0", "Si 0 -2.457 1.761", "Si 0 -2.457 -1.761", "Si 3.532 0.015 0", "Si -3.532 0.015 0", "Si 0 -0.019 3.59", "Si 0 -0.019 -3.59", "Si 0 -4.117 0", "Ti 3.554 1.984 -1.789", "Ti 3.554 1.984 1.789", "Ti -3.554 1.984 -1.789", "Ti -3.554 1.984 1.789", "Ti 1.779 -1.999 3.598", "Ti -1.779 -1.999 3.598", "Ti -1.779 -1.999 -3.598", "Ti 1.779 -1.999 -3.598"]}, "Si on the Ti site": {"place in the crystal, Å": [1.764, -5.362, 2.674], "nearest atoms, from there": ["Si 0 0.353 0.238", "Si 1.66 -0.567 -1.719", "Si -1.66 -0.567 -1.719", "Si 1.743 -0.643 1.753", "Si -1.743 -0.643 1.753", "Si 0 1.945 -1.794", "Si 1.811 2.033 0.007", "Si -1.811 2.033 0.007", "Si 0 2.104 1.869", "Si -1.754 -2.206 -0.013", "Si 1.754 -2.206 -0.013", "Ti 0 -2.81 -1.801", "Ti 0 -2.831 1.808", "Ti 3.539 0.003 -0.006", "Ti -3.539 0.003 -0.006", "Ti 0 0.014 3.561", "Ti 0 0.006 -3.596", "Si 3.532 1.974 -1.791", "Si -3.532 1.974 -1.791", "Si 3.537 1.979 1.789", "Si -3.537 1.979 1.789", "Si -1.767 1.99 -3.574", "Si 1.767 1.99 -3.574", "Si 1.781 1.993 3.578", "Si -1.781 1.993 3.578", "Si 1.774 -2.139 -3.544", "Si -1.774 -2.139 -3.544"]}}, "run_times": ["r²SCAN relaxation of the perfect crystal (6 atoms): 19 s on 8 vCPUs (AMD EPYC).", "r²SCAN relaxations from several starts, without symmetry, in the DFT code, 10 runs (71 to 73 atoms): 242 to 980 s each on 16 vCPUs (AMD EPYC, Intel Xeon).", "r²SCAN relaxation, 10 runs (215 to 217 atoms): 178 to 557 s each on 16 vCPUs (AMD EPYC).", "r²SCAN search for lower electronic states in the DFT code, 8 runs (71 to 73 atoms): 291 to 568 s each on 16 vCPUs (AMD EPYC, Intel Xeon).", "PBEsol stresses of the perfect crystal, for its volume, in the DFT code (6 atoms): 44 s on 8 vCPUs (AMD EPYC).", "PBEsol search for lower electronic states in the DFT code, 8 runs (71 to 73 atoms): 111 to 515 s each on 16 vCPUs (AMD EPYC, Intel Xeon).", "RPBE stresses of the perfect crystal, for its volume, in the DFT code (6 atoms): 44 s on 8 vCPUs (AMD EPYC).", "RPBE search for lower electronic states in the DFT code, 8 runs (71 to 73 atoms): 123 to 328 s each on 16 vCPUs (AMD EPYC, Intel Xeon).", "r²SCAN residual resistivity in the DFT code, 22 runs (71 to 217 atoms): 80 to 1,404 s each on 16 vCPUs (AMD EPYC, Intel Xeon).", "PBEsol residual resistivity in the DFT code, 8 runs (215 to 217 atoms): 290 to 1,038 s each on 16 vCPUs (AMD EPYC, Intel Xeon).", "RPBE residual resistivity in the DFT code, 8 runs (215 to 217 atoms): 310 to 698 s each on 16 vCPUs (AMD EPYC, Intel Xeon).", "LAK stresses of the perfect crystal, for its volume, in the DFT code (6 atoms): 48 s on 8 vCPUs (AMD EPYC).", "LAK residual resistivity in the DFT code, 8 runs (215 to 217 atoms): 269 to 491 s each on 16 vCPUs (AMD EPYC).", "r²SCAN single point on the perfect supercell in the DFT code, 2 runs (72 to 216 atoms): 15 to 43 s each on 16 vCPUs (AMD EPYC).", "PBEsol single point on the perfect supercell in the DFT code (216 atoms): 36 s on 16 vCPUs (AMD EPYC).", "RPBE single point on the perfect supercell in the DFT code (216 atoms): 34 s on 16 vCPUs (AMD EPYC).", "r²SCAN stresses of the perfect crystal, for its volume, in the DFT code (6 atoms): 57 s on 8 vCPUs (AMD EPYC)."]}